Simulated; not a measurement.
{"formula": "Dy3NSe3", "space_group": "Pnma", "property": "band gap", "method": {"name": "HSE06, without phonons or spin–orbit coupling", "program": "our DFT code", "known_error": "In our tests on six semiconductors with 4f electrons in the core, HSE06's gap was narrower than the measured one, mostly an edge of absorption, by 0.35 eV on average and by up to 0.6."}, "notes": ["Real 4f levels can lie within the gap, and absorb light below it.", "The remaining notes are on the crystal's structure and ground state.", "A real form can lie above another if it is made at high pressure or temperature. DFT can also misrank two forms, as r²SCAN puts rutile above anatase, and hcp Co above bcc.", "Dy is calculated as trivalent, with its 4f electrons held in the core, so their moment and levels are left out. Its PAW file is pslibrary's, regenerated with an added f projector that was set by agreement with VASP."], "caution": "The crystal's structure or ground state is in some doubt; see the notes after the results.", "values": {"band_gap_eV": 1.95, "gap_type": "direct", "valence_top_at": "Γ", "conduction_bottom_at": "Γ", "least_direct_gap_eV": 1.95}, "structure": {"cell": {"a": 12.515, "b": 3.93, "c": 13.151}, "sites": [["Dy", "4c", 0.0449, 0.25, 0.1496], ["Dy", "4c", 0.0602, 0.25, 0.6337], ["Dy", "4c", 0.2008, 0.25, 0.8566], ["N", "4c", 0.0336, 0.25, 0.7967], ["Se", "4c", 0.0981, 0.25, 0.3988], ["Se", "4c", 0.2777, 0.25, 0.1868], ["Se", "4c", 0.3711, 0.25, 0.4927]], "relaxed_in": "r²SCAN", "starting_structure": "a calculated one from the Materials Project"}, "ground_state": {"method": "r²SCAN", "program": "our DFT code", "energy_above_hull_meV_per_atom": 12, "band_gap_eV": 1.54, "magnetic_order_without_4f_moments": "none"}, "notes_on_the_results": {"notes": ["The remaining notes are on the crystal's structure and ground state.", "The crystal lies 12 meV per atom above another structure of this formula, one built by analogy with a form of Ho₃NSe₃, in space group C2/c."]}, "run_times": {"this_property": ["Our DFT code, HSE06 single point with band energies (28 atoms, 12 k-points, bands at 2 k-points): 4.0 min on 32 vCPUs (AMD EPYC)."]}}